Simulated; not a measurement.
{"material": "amorphous SiO₂/largely crystalline HfO₂ with an oxide layer of 75% La and 25% Tl", "family": "dipole layers between amorphous silica and largely crystalline hafnia", "design": {"dopant": "Tl", "codopant": "La", "share": 75}, "added_cations_1e14_per_cm2": {"La": 5.44, "Tl": 1.81}, "method": "Learned potentials made this structure. NEP89 quenched the two films, and PET-MAD relaxed them, and then, with every mass set to 25 u, melted the middle of the stack at 5000 K, held it at 3200 K for 4.5 ps, cooled it to 1400 K in 9 ps and then to 100 K, and relaxed it. r²SCAN at 500 eV (PAW, Γ point, dipole correction) then relaxed it for up to 12 steps, towards 0.12 eV/Å. Atoms tagged 0 stayed where the potentials put them, and those tagged 2 moved as one body. The undoped stacks' and crystalline oxides' values were calculated beforehand in the DFT code, with the same PAW files. A threshold shift is the vacuum step of a blank, which is the same stack with a layer of HfO₂, less this stack's.", "check_against_measurements": "This method missed its check: for six elements, differences between mean shifts were 0.32 V off, where 0.25 was allowed and predicting no change gives 0.44. That supports a large change's direction, and not its size. The other quantities are unchecked. No measured shift was compared for Tl.", "limits": "There is no silicon channel, gate metal or fixed charge, and the layer was put at the interface by hand. The potentials have no explicit long-range electrostatics. PET-MAD's energies favour large dipoles more than r²SCAN's do, so it probably exaggerates differences between layers. The slab's free faces can set its gap. The melt's height is fixed by an assumed volume for each oxide, which the added thickness mostly repeats.", "note": "This is one small glass. Its step scatters from glass to glass by 0.6 to 1.2 V, depending on the layer, so only the mean of many is a prediction. A state's shares are as the DFT code divides it among the atoms, and another division would give other shares.", "zero_of_the_shifts": "The blank only adds HfO₂ to HfO₂, which should shift nothing, yet its vacuum step lies 0.26 ± 0.05 V from that of the stack with no layer, for an unknown cause. So the zero of these shifts is unsure by about that much, and those from the blank were mostly more negative than the measured ones.", "threshold_shift_of_all_cells_V": {"mean": -0.825, "standard_error": 0.069, "cells": 127, "mean_from_the_stack_with_no_layer": -0.556}, "r2SCAN": {"vacuum_step_hafnia_less_silica_eV": -0.185, "slab_gap_eV": 3.955, "highest_filled_state_shares": {"Si": 0.0, "O": 0.95, "Hf": 0.05, "La": 0.0, "Tl": 0.0}, "lowest_empty_state_shares": {"Si": 0.02, "O": 0.37, "Hf": 0.09, "La": 0.38, "Tl": 0.14}, "threshold_shift_V": -1.431, "largest_force_left_eV_per_angstrom": 0.089, "dopants": {"La": {"effective_coordination_number": 5.41, "oxygen_bond_angstrom": 2.43, "share_of_its_oxygens_on_Si": 0.3, "share_of_its_oxygens_on_Hf": 0.7}, "Tl": {"effective_coordination_number": 5.39, "oxygen_bond_angstrom": 2.737, "share_of_its_oxygens_on_Si": 0.85, "share_of_its_oxygens_on_Hf": 0.23}}, "Si_O_Si_bridges": 44, "oxygens_on_one_Si": 8, "O_O_bonds": 0}, "structure_from_the_learned_potentials": {"cell_angstrom": [10.5, 10.5, 29.0], "elements": "Si O Si O O O O O O Si O O O O Si Si O Si O Si O O O O Si O Si Si O O Si O O Si Si Si O O O Si O Si O O O Si Si Si Si O O O O O O O O O O O Si Si O O Si O O Si O O O O Hf O O O O O O O O O O O Hf Hf Hf O Hf O O O O O Hf Hf O O Hf O Hf O O O Hf O O O O Hf Hf O O Hf O O O O Hf Hf O O Hf Hf O O Hf O O Hf O O O Hf Hf O O O Hf O Hf O Hf O La O La O O La La La O O Tl La O O Tl O O O", "tags": "111010101100101011100001100001100000100110101101111001101110001000011100111121222112111212221112212122221211222122212111211211122111122112212222111111111111111111", "positions_angstrom": [[3.265, 9.293, 11.292], [10.409, 0.899, 10.064], [0.953, 7.297, 10.467], [9.895, 1.526, 6.013], [9.033, 4.53, 11.52], [2.95, 8.216, 5.29], [3.126, 0.416, 11.299], [3.954, 6.67, 8.715], [8.596, 1.865, 11.719], [9.126, 0.488, 10.988], [7.539, 0.433, 5.244], [5.524, 9.154, 5.215], [0.207, 6.549, 11.675], [8.316, 4.594, 7.656], [5.028, 7.622, 13.177], [4.426, 3.384, 8.538], [4.857, 2.222, 14.646], [7.233, 4.399, 8.849], [6.182, 8.366, 13.982], [0.412, 2.685, 6.555], [1.203, 8.597, 7.202], [1.874, 0.763, 8.18], [1.94, 2.366, 6.139], [7.13, 5.662, 9.822], [6.765, 6.946, 10.695], [10.326, 4.081, 5.991], [7.068, 9.426, 5.686], [8.041, 10.284, 8.285], [0.317, 2.795, 8.184], [4.05, 9.016, 9.964], [3.42, 2.384, 13.953], [9.375, 7.399, 7.236], [2.1, 6.208, 6.785], [9.219, 7.242, 5.618], [4.06, 9.236, 5.945], [2.875, 1.327, 6.99], [2.388, 1.15, 14.256], [3.12, 4.274, 8.21], [8.546, 5.795, 5.293], [7.879, 3.33, 11.484], [4.315, 6.452, 14.05], [1.636, 7.568, 6.012], [6.231, 7.93, 9.466], [5.764, 4.244, 8.185], [7.494, 3.194, 9.893], [3.327, 2.014, 10.945], [8.265, 1.59, 6.121], [4.714, 8.092, 8.845], [9.252, 6.008, 12.196], [4.482, 2.696, 10.026], [7.989, 10.358, 9.927], [0.289, 7.352, 5.086], [3.415, 0.221, 5.946], [8.111, 7.077, 11.656], [1.845, 8.469, 11.222], [9.588, 9.929, 7.949], [6.827, 3.647, 12.633], [1.93, 2.455, 10.241], [2.52, 8.5, 16.267], [7.849, 1.303, 7.7], [10.303, 8.498, 7.999], [2.657, 5.803, 8.259], [1.643, 6.179, 9.498], [7.112, 9.356, 7.318], [8.732, 4.411, 6.112], [4.313, 8.902, 7.496], [8.168, 8.371, 5.084], [0.963, 1.695, 9.173], [9.63, 10.059, 12.19], [10.406, 8.092, 9.546], [4.19, 2.051, 7.636], [7.878, 3.098, 5.62], [9.248, 4.798, 15.624], [5.939, 6.067, 18.164], [0.549, 0.73, 20.259], [9.179, 3.85, 19.352], [0.615, 4.26, 23.915], [8.0, 3.448, 16.593], [4.116, 4.26, 23.915], [0.616, 9.509, 23.915], [9.368, 1.851, 21.906], [7.641, 1.0, 20.195], [9.276, 5.751, 17.56], [7.616, 9.508, 23.914], [7.659, 9.903, 18.441], [4.364, 4.712, 18.481], [5.954, 7.28, 19.834], [4.117, 9.508, 23.915], [2.414, 7.149, 19.758], [5.867, 9.826, 22.095], [5.865, 1.853, 21.906], [9.367, 9.825, 22.094], [1.286, 8.392, 18.791], [4.169, 8.204, 19.22], [0.389, 4.867, 18.561], [2.365, 8.358, 23.486], [4.113, 7.068, 23.853], [0.797, 5.846, 20.223], [9.367, 3.109, 23.488], [3.552, 2.712, 12.361], [4.117, 5.694, 22.385], [7.618, 4.259, 23.916], [7.619, 7.067, 23.856], [4.118, 1.819, 23.862], [9.486, 1.937, 19.789], [2.366, 4.578, 22.097], [0.97, 2.894, 18.748], [8.982, 1.128, 18.028], [9.367, 4.573, 22.093], [5.867, 3.108, 23.489], [9.367, 8.358, 23.486], [3.755, 2.866, 19.108], [0.616, 7.067, 23.859], [4.118, 0.446, 22.39], [2.361, 7.104, 21.902], [2.441, 5.713, 18.24], [0.617, 1.818, 23.861], [6.161, 3.56, 18.915], [0.713, 9.285, 17.085], [7.62, 4.906, 18.451], [2.368, 1.856, 21.907], [4.183, 5.835, 20.249], [8.86, 1.583, 16.066], [2.366, 3.11, 23.49], [9.932, 2.932, 14.962], [4.082, 0.572, 20.244], [2.341, 1.466, 19.612], [5.868, 4.576, 22.097], [5.867, 7.102, 21.903], [5.676, 1.798, 19.73], [4.225, 4.734, 16.513], [7.472, 5.797, 15.494], [5.978, 0.662, 18.169], [7.618, 0.444, 22.388], [0.616, 5.695, 22.386], [0.735, 4.716, 16.446], [6.508, 8.783, 17.214], [7.616, 1.817, 23.857], [0.618, 0.446, 22.389], [7.831, 0.246, 15.189], [7.619, 5.693, 22.386], [9.37, 7.101, 21.904], [5.866, 8.359, 23.485], [2.368, 9.83, 22.098], [0.773, 9.869, 13.772], [2.246, 0.481, 17.85], [5.771, 4.491, 14.627], [2.666, 3.711, 14.559], [0.209, 0.537, 15.931], [4.307, 9.586, 17.39], [2.558, 6.145, 15.689], [7.985, 8.181, 15.507], [7.45, 5.838, 20.212], [9.481, 5.786, 13.782], [6.327, 0.526, 13.251], [1.611, 2.414, 16.28], [0.065, 8.402, 15.267], [3.912, 8.78, 12.684], [0.66, 3.41, 12.659], [5.546, 6.912, 11.767], [9.235, 9.035, 17.508], [7.238, 8.738, 19.92]]}, "structure_after_r2SCAN": {"cell_angstrom": [10.5, 10.5, 29.0], "elements": "Si O Si O O O O O O Si O O O O Si Si O Si O Si O O O O Si O Si Si O O Si O O Si Si Si O O O Si O Si O O O Si Si Si Si O O O O O O O O O O O Si Si O O Si O O Si O O O O Hf O O O O O O O O O O O Hf Hf Hf O Hf O O O O O Hf Hf O O Hf O Hf O O O Hf O O O O Hf Hf O O Hf O O O O Hf Hf O O Hf Hf O O Hf O O Hf O O O Hf Hf O O O Hf O Hf O Hf O La O La O O La La La O O Tl La O O Tl O O O", "tags": "111010101100101011100001100001100000100110101101111001101110001000011100111121222112111212221112212122221211222122212111211211122111122112212222111111111111111111", "positions_angstrom": [[3.164, 9.332, 11.213], [10.393, 0.907, 10.054], [0.9, 7.278, 10.423], [9.895, 1.526, 6.013], [8.946, 4.543, 11.504], [2.95, 8.216, 5.29], [3.03, 0.448, 11.233], [3.954, 6.67, 8.715], [8.557, 1.866, 11.694], [9.106, 0.491, 10.978], [7.539, 0.433, 5.244], [5.524, 9.154, 5.215], [0.162, 6.522, 11.622], [8.316, 4.594, 7.656], [4.864, 7.644, 13.084], [4.426, 3.384, 8.538], [4.661, 2.233, 14.662], [7.226, 4.412, 8.848], [5.987, 8.489, 13.813], [0.412, 2.685, 6.555], [1.203, 8.597, 7.202], [1.874, 0.763, 8.18], [1.94, 2.366, 6.139], [7.098, 5.689, 9.795], [6.708, 6.961, 10.677], [10.326, 4.081, 5.991], [7.068, 9.426, 5.686], [8.041, 10.284, 8.285], [0.317, 2.795, 8.184], [4.024, 9.049, 9.936], [3.239, 2.402, 13.956], [9.375, 7.399, 7.236], [2.1, 6.208, 6.785], [9.219, 7.242, 5.618], [4.06, 9.236, 5.945], [2.875, 1.327, 6.99], [2.206, 1.17, 14.226], [3.12, 4.274, 8.21], [8.546, 5.795, 5.293], [7.815, 3.321, 11.476], [4.121, 6.501, 13.952], [1.636, 7.568, 6.012], [6.213, 7.959, 9.45], [5.764, 4.244, 8.185], [7.465, 3.198, 9.876], [3.28, 2.049, 10.938], [8.265, 1.59, 6.121], [4.697, 8.1, 8.847], [9.188, 6.03, 12.144], [4.458, 2.714, 10.035], [7.973, 10.359, 9.917], [0.289, 7.352, 5.086], [3.415, 0.221, 5.946], [8.053, 7.104, 11.625], [1.766, 8.49, 11.105], [9.588, 9.929, 7.949], [6.74, 3.615, 12.605], [1.908, 2.506, 10.207], [2.127, 8.721, 15.944], [7.849, 1.303, 7.7], [10.303, 8.498, 7.999], [2.657, 5.803, 8.259], [1.618, 6.173, 9.468], [7.112, 9.356, 7.318], [8.732, 4.411, 6.112], [4.313, 8.902, 7.496], [8.168, 8.371, 5.084], [0.956, 1.696, 9.173], [9.611, 10.049, 12.158], [10.328, 8.057, 9.527], [4.19, 2.051, 7.636], [7.878, 3.098, 5.62], [8.935, 4.922, 15.482], [5.566, 6.253, 18.01], [0.118, 0.91, 20.092], [8.795, 4.021, 19.202], [0.182, 4.457, 23.75], [7.547, 3.58, 16.256], [3.683, 4.457, 23.75], [0.182, 9.706, 23.751], [8.934, 2.048, 21.741], [7.217, 1.175, 20.021], [8.881, 5.874, 17.391], [7.183, 9.705, 23.75], [7.216, 10.106, 18.287], [3.998, 4.87, 18.351], [5.537, 7.492, 19.672], [3.684, 9.706, 23.75], [2.033, 7.294, 19.606], [5.434, 10.023, 21.931], [5.431, 2.05, 21.741], [8.934, 10.023, 21.93], [0.943, 8.511, 18.584], [3.76, 8.377, 19.064], [0.017, 5.022, 18.401], [1.932, 8.555, 23.321], [3.68, 7.266, 23.688], [0.399, 6.015, 20.052], [8.934, 3.306, 23.323], [3.46, 2.724, 12.366], [3.684, 5.891, 22.22], [7.185, 4.456, 23.751], [7.186, 7.264, 23.691], [3.684, 2.016, 23.698], [9.057, 2.106, 19.622], [1.933, 4.775, 21.932], [0.592, 3.068, 18.598], [8.54, 1.353, 17.834], [8.934, 4.77, 21.928], [5.434, 3.306, 23.324], [8.934, 8.555, 23.322], [3.368, 3.032, 18.954], [0.183, 7.264, 23.695], [3.685, 0.644, 22.225], [1.927, 7.301, 21.737], [2.089, 5.868, 18.078], [0.184, 2.015, 23.696], [5.794, 3.733, 18.761], [0.282, 9.432, 16.954], [7.231, 5.104, 18.366], [1.935, 2.053, 21.742], [3.783, 6.011, 20.091], [8.48, 1.715, 15.853], [1.933, 3.308, 23.325], [9.653, 3.055, 14.846], [3.66, 0.755, 20.092], [1.925, 1.645, 19.482], [5.434, 4.773, 21.932], [5.434, 7.299, 21.739], [5.245, 1.975, 19.565], [3.917, 4.869, 16.39], [7.218, 5.974, 15.196], [5.532, 0.857, 17.998], [7.184, 0.641, 22.223], [0.183, 5.893, 22.221], [0.41, 4.855, 16.319], [6.095, 8.959, 17.082], [7.183, 2.014, 23.693], [0.185, 0.643, 22.224], [7.458, 0.365, 15.01], [7.186, 5.89, 22.221], [8.936, 7.298, 21.739], [5.433, 8.556, 23.321], [1.934, 10.027, 21.933], [0.735, 9.79, 13.769], [1.836, 0.641, 17.725], [5.565, 4.496, 14.59], [2.447, 3.735, 14.489], [-0.158, 0.647, 15.762], [3.878, 9.765, 17.204], [2.271, 6.227, 15.554], [7.661, 8.326, 15.402], [7.05, 6.048, 20.07], [9.435, 5.858, 13.718], [6.072, 0.591, 13.041], [1.23, 2.519, 16.163], [-0.345, 8.47, 15.224], [3.735, 8.792, 12.617], [0.492, 3.311, 12.614], [5.449, 6.912, 11.704], [8.836, 9.25, 17.433], [6.81, 8.95, 19.773]]}, "run_times": ["melt and quench of 2 cells with the learned potential PET-MAD, 64 runs (162 atoms): 4,202 to 8,250 s each on 4 vCPUs (AMD EPYC).", "r²SCAN relaxation, 127 runs (162 atoms): 141 to 1,299 s each on 16 vCPUs (AMD EPYC, Intel Xeon).", "HSE06 single point, 4 runs (162 atoms): 503 to 770 s each on 16 vCPUs (AMD EPYC, Intel Xeon)."]}